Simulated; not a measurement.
{"material": "amorphous Si₃₅Se₆₅", "family": "selector and phase-change alloys", "design": {"base": "Se", "second": "Si", "second_percent": 35, "third": null, "third_percent": 0, "fourth": null, "fourth_percent": 0}, "nominal_atomic_percent": {"Se": 65.0, "Si": 35.0}, "method": "One cell of this glass, which learned potentials quenched from the melt and DFT then relaxed. One cell's values scatter about the glass's. The melts were cooled under a load, which was chosen to bring six trial glasses near their measured densities. So fast a quench leaves more disorder than a real glass has, and the composition may really crystallise or unmix. VASP then calculated the cells in r²SCAN+rVV10 at one k-point, without spin. A cell counts as relaxed if no force is over 0.15 eV/Å. A learned potential proposes how the ions follow a strain or a field, and directions in which it slides are pinned. That can leave one cell's modulus a fifth too high. The moduli are Voigt's averages, an upper bound. Neighbours are counted within 0.4 Å of the sum of their covalent radii but not across four-membered rings, and their means are over the atoms. The mean bond length averages each kind of bond's median. The formation energy is from the elements' crystals and molecules, whose runs had their own cutoff and k-meshes, with no correction. The electrons' responses are plain r²SCAN's. The spectrum is of independent electrons on a finer mesh, with the empty bands raised by HSE06's shift. Tauc's line is fitted where α is 100,000 to 400,000 per cm. The index is at 1550 nm, from that spectrum alone. The index leaves out the defects' absorption, below the Tauc gap or under 0.25 eV in r²SCAN. A nearly gapless cell's index can be a fifth from the others'.", "check_against_measurements": {"summary": "Against measurements on chalcogenide films and glasses, this method's mean error, and its root-mean-square error in a change, were: density 3% low and 4% (32 cases, and 1 with no value); Young's modulus 14% low and 20% (32 cases); index 7% high and 11% (18 cases); dielectric constant κ 4% high and 24% (8 cases, and 2 with no value); Tauc gap 22% low and 29% (27 cases). Over amorphous materials of all sorts, they were 1% high and 2% for 50 bond lengths, and 1% high and 13% for 53 coordination numbers. Between like materials the Tauc gap did no better than predicting no change. There were too few cases to judge dielectric constant κ. No formation energy or thermal conductivity was compared.", "properties": {"density": {"bar": "met", "least_change_taken_as_resolved": "10%"}, "Young's modulus": {"bar": "missed, with an error in a change of 20%, against a bar of 13% and 44% for predicting no change", "least_change_taken_as_resolved": "22%"}, "refractive index": {"bar": "missed, with an error in a change of 11%, against a bar of 3.5% and 22% for predicting no change", "least_change_taken_as_resolved": "13%"}, "mean bond length": {"bar": "missed, with an error in a change of 2.7% among films, against a bar of 2% and 22% for predicting no change", "least_change_taken_as_resolved": "4%"}, "mean coordination number": {"bar": "missed, with an error in a change of 13% (15% among films), against a bar of 10% and 69% for predicting no change", "least_change_taken_as_resolved": "17%"}}, "failed": {"Tauc gap, between like materials": "an error in a change of 29%, against a bar of 9% and 24% for predicting no change"}}, "atoms_in_the_cell": {"Se": 65, "Si": 35}, "density_g_per_cm3": 3.281, "youngs_modulus_gpa": 13.675, "mean_coordination": 2.68, "mean_bond_length_angstrom": 2.293, "formation_energy_ev_per_atom": -0.377, "bulk_modulus_gpa": 10.428, "shear_modulus_gpa": 5.336, "failures": [], "structure_from_the_learned_potential": {"cubic_cell_side_angstrom": 14.608, "positions_angstrom": {"Se": [[11.128, 12.607, 13.553], [0.51, 7.355, 7.175], [13.033, 4.113, 12.821], [2.917, 13.893, 4.399], [6.035, 13.95, 2.745], [5.975, 1.61, 14.197], [13.813, 10.048, 12.294], [14.117, 9.468, 4.324], [6.923, 4.119, 8.382], [12.174, 4.218, 2.479], [7.64, 12.007, 0.362], [5.888, 5.052, 1.041], [4.808, 10.991, 9.435], [3.144, 10.475, 13.051], [7.546, 9.975, 3.615], [1.183, 4.547, 0.967], [1.794, 4.031, 11.616], [13.744, 10.903, 8.001], [11.364, 6.806, 5.157], [3.417, 14.129, 8.259], [7.553, 2.594, 2.898], [8.219, 1.891, 11.324], [6.479, 4.833, 12.119], [9.54, 3.783, 5.345], [9.817, 9.295, 0.608], [10.907, 10.994, 6.035], [3.811, 10.778, 3.007], [13.603, 2.282, 9.613], [5.657, 7.383, 9.468], [5.577, 1.498, 5.832], [1.938, 5.253, 4.297], [13.499, 4.153, 6.212], [5.937, 8.628, 0.814], [3.788, 2.382, 2.581], [8.078, 6.988, 6.689], [10.704, 4.852, 8.515], [11.556, 1.113, 4.785], [4.685, 13.73, 11.922], [13.701, 6.14, 9.961], [1.32, 7.264, 13.088], [8.022, 9.633, 11.454], [1.586, 11.896, 10.199], [7.87, 10.258, 7.993], [1.977, 8.409, 10.011], [6.894, 14.307, 8.771], [11.99, 1.093, 0.889], [13.96, 12.84, 4.705], [0.561, 0.858, 6.566], [0.816, 1.395, 13.686], [10.245, 6.101, 11.985], [4.538, 2.309, 10.376], [2.339, 8.058, 1.809], [5.864, 12.193, 5.995], [10.938, 8.411, 9.176], [1.963, 4.007, 7.9], [4.89, 7.49, 4.407], [14.39, 13.047, 0.846], [11.856, 14.244, 7.818], [13.289, 7.592, 0.81], [10.587, 11.947, 9.943], [0.251, 1.615, 2.952], [2.622, 10.378, 6.554], [9.252, 3.659, 14.424], [10.875, 12.389, 2.467], [9.037, 6.221, 2.493]], "Si": [[0.839, 6.802, 0.68], [9.757, 6.51, 9.752], [7.724, 9.923, 1.325], [13.72, 7.91, 13.188], [9.854, 11.579, 0.548], [13.198, 10.984, 5.77], [0.049, 2.796, 7.619], [1.301, 8.691, 5.531], [4.747, 12.58, 4.027], [14.281, 4.098, 10.769], [11.706, 11.972, 7.952], [5.49, 9.202, 3.008], [9.921, 5.675, 6.542], [2.621, 7.422, 4.028], [8.007, 4.413, 1.596], [2.633, 10.205, 8.792], [0.66, 3.678, 13.554], [12.621, 2.07, 3.068], [6.626, 9.405, 9.667], [5.747, 2.825, 1.512], [7.581, 6.266, 8.794], [4.617, 0.721, 3.895], [6.616, 3.278, 10.469], [5.391, 14.171, 7.032], [7.464, 3.022, 13.168], [14.332, 0.71, 0.94], [12.51, 6.342, 11.907], [3.683, 11.851, 11.335], [9.421, 10.025, 9.657], [13.168, 14.547, 5.973], [4.943, 0.164, 9.826], [12.122, 13.316, 0.855], [0.869, 5.284, 6.317], [1.395, 9.939, 11.633], [10.52, 5.143, 3.842]]}}, "structure_relaxed_by_dft": {"cubic_cell_side_angstrom": 14.574, "positions_angstrom": {"Se": [[11.289, 12.486, 13.568], [0.666, 7.28, 7.075], [12.418, 4.134, 12.561], [2.877, 13.91, 4.35], [6.055, 13.932, 2.796], [6.017, 1.708, 14.246], [13.887, 9.953, 12.804], [13.834, 9.244, 4.175], [6.7, 4.236, 8.471], [12.127, 4.125, 2.377], [7.738, 11.954, 0.386], [5.973, 5.131, 1.179], [4.55, 11.115, 9.361], [3.367, 10.051, 12.858], [7.477, 9.967, 3.715], [2.135, 4.448, 0.673], [1.416, 3.458, 11.696], [13.512, 10.752, 7.867], [11.361, 6.733, 5.314], [3.389, 14.237, 8.43], [7.679, 2.628, 2.95], [8.201, 2.083, 11.334], [6.368, 4.951, 12.217], [9.708, 3.631, 5.462], [9.965, 9.332, 0.912], [10.776, 10.975, 5.815], [3.853, 10.814, 2.844], [13.313, 2.291, 9.454], [5.461, 7.491, 9.402], [5.535, 1.518, 5.887], [1.782, 5.183, 4.104], [13.465, 4.054, 6.078], [6.06, 8.589, 0.846], [3.895, 2.5, 2.714], [7.936, 6.847, 6.596], [10.515, 4.881, 8.671], [11.64, 1.004, 4.473], [4.933, 13.594, 12.045], [13.67, 6.09, 9.938], [1.395, 6.962, 12.765], [7.882, 9.739, 11.262], [1.485, 12.437, 11.23], [7.599, 10.177, 7.808], [1.423, 8.983, 9.773], [6.879, 14.381, 8.795], [12.593, 1.086, 0.598], [14.003, 12.698, 4.658], [0.532, 0.768, 6.585], [1.844, 0.995, 14.097], [10.1, 6.787, 11.946], [4.486, 2.294, 10.628], [2.45, 7.997, 1.61], [5.682, 12.184, 6.061], [10.751, 8.468, 8.84], [1.902, 3.936, 7.832], [4.772, 7.481, 4.391], [14.539, 12.75, 1.03], [11.693, 14.218, 7.564], [13.568, 6.997, 0.758], [10.332, 11.989, 9.669], [0.489, 1.615, 2.982], [2.32, 10.362, 6.203], [9.286, 3.833, 14.386], [10.892, 12.635, 2.472], [9.174, 6.195, 2.681]], "Si": [[1.212, 6.462, 0.41], [9.594, 6.693, 9.727], [7.807, 9.909, 1.435], [13.828, 7.663, 13.142], [9.965, 11.611, 0.634], [13.077, 10.845, 5.606], [14.54, 2.744, 7.595], [1.201, 8.629, 5.317], [4.694, 12.564, 4.028], [13.966, 3.997, 10.876], [11.539, 11.96, 7.743], [5.454, 9.168, 3.011], [9.836, 5.593, 6.624], [2.52, 7.337, 3.817], [8.105, 4.475, 1.671], [1.848, 10.955, 8.479], [0.624, 3.102, 13.917], [12.841, 2.006, 2.86], [6.292, 9.61, 9.592], [5.835, 2.892, 1.61], [7.393, 6.403, 8.792], [4.636, 0.749, 3.933], [6.482, 3.395, 10.562], [5.303, 14.19, 7.135], [7.459, 3.173, 13.208], [0.302, 0.449, 0.991], [12.376, 6.297, 11.824], [3.687, 11.8, 11.43], [9.202, 10.028, 9.405], [13.163, 14.457, 5.83], [4.974, 0.16, 10.013], [12.333, 13.287, 0.861], [0.861, 5.208, 6.204], [1.328, 10.181, 11.703], [10.675, 5.023, 3.954]]}}, "run_times": ["melt and quench on a learned NEP in LAMMPS, and an anneal on PET-MAD-S 1.6, 6 runs (100 atoms): 746 to 1,055 s each on 4 vCPUs (AMD EPYC, Intel Xeon).", "r²SCAN+rVV10 relaxation in VASP, 6 runs (100 atoms): 335 to 8,441 s each on 16 vCPUs (AMD EPYC, Intel Xeon).", "r²SCAN response to a field in VASP, 4 runs (100 atoms): 1,998 to 2,507 s each on 16 vCPUs (AMD EPYC).", "r²SCAN+rVV10 force constants in VASP, 4 runs (100 atoms): 446 to 865 s each on 16 vCPUs (AMD EPYC, Intel Xeon).", "r²SCAN+rVV10 elastic constants in VASP, 5 runs (100 atoms): 780 to 1,644 s each on 16 vCPUs (AMD EPYC, Intel Xeon).", "HSE06 levels in VASP, 4 runs (100 atoms): 145 to 185 s each on 16 vCPUs (AMD EPYC, Intel Xeon).", "r²SCAN optical spectrum in VASP, 4 runs (100 atoms): 551 to 667 s each on 16 vCPUs (AMD EPYC).", "r²SCAN+rVV10 elastic constants in VASP, with no result: 1,610 s on 16 vCPUs (AMD EPYC)."]}